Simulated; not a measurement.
{"formula": "LiHoW2O8", "space_group": "P2/c", "property": "lattice thermal conductivity", "of": {"temperature_K": 300}, "method": {"name": "the phonons' Boltzmann equation with three-phonon, four-phonon and isotope scattering, and wave-like tunnelling between branches, on forces from r²SCAN", "program": "Our DFT code, phono3py 4.13 and FourPhonon 1.3, with our own scripts for the force constants", "known_error": "In our test of r²SCAN near 300 K on 7 crystals with such strongly damped phonons, it was typically a factor of 1.4 from the measured value, and mostly too low."}, "notes": ["The crystal is taken as perfectly ordered, and any mixing of its elements on one kind of site, as in a solid solution, would usually lower the conductivity, and greatly if their masses differ widely.", "The conductivity is a mean over directions, for the perfect lattice as it is at 0 K, whether or not that survives to this temperature.", "The force constants were fitted to the forces in 70 randomly displaced supercells, with Born charges found by perturbation theory in our DFT code with r²SCAN.", "The strongest bonds set the cubic forces' share, which says little of a loosely held atom.", "The carriers' medians are weighted by the heat that each mode carries, and that of the free path needn't be the product of the other two. These medians follow whichever modes still carry the heat, so more scattering can raise them.", "Branches are counted from the lowest at each wavevector.", "The phonons' mesh has 315 wavevectors, and a listed mode's share of the heat is that of all its equivalent wavevectors together. The modes nearest Γ also stand for the longer waves that the mesh misses, so their shares, and those of the lowest frequencies, depend on the mesh.", "Tunnelling between branches is in the conductivity, and is left out of the shares of the heat and of the medians.", "The 4f levels of Ho, which scatter phonons and hold heat in a real crystal, are left out.", "An element's sites are numbered in the order in which the structure lists them.", "Wavevectors q are in the reciprocal axes of the conventional cell.", "Our tests of these vibrations against measurement had no crystal with a partly filled 4f shell in the core.", "The values leave out spin–orbit coupling.", "The remaining notes are on the crystal's structure and ground state.", "Ho is calculated as trivalent, with its 4f electrons held in the core, so their moment and levels are left out. Its PAW file is pslibrary's, regenerated with an added f projector that was set by agreement with VASP.", "The gap in r²SCAN is usually too narrow, but the 4f levels that are left out, above all Pr's and Tb's, can really lie inside a wide gap, and make the real one narrower still.", "The ground state's values with spin–orbit coupling are our DFT code's without it, plus the changes that VASP finds in r²SCAN, since our DFT code can't add it with our PAW files that hold 4f electrons in the core."], "caution": "Some of these results are doubtful; see the notes after them.", "values": {"conductivity_W_per_m_K": 1.5, "conductivity_by_axis_W_per_m_K": {"a": 2.0, "b": 1.0, "c": 1.5}, "principal_conductivities_W_per_m_K": [1.0, 1.4, 2.0], "isotopically_pure_conductivity_W_per_m_K": 1.5, "conductivity_in_100_nm_grains_W_per_m_K": 1.4, "conductivity_by_axis_within_one_100_nm_grain_W_per_m_K": {"a": 1.9, "b": 0.98, "c": 1.4}, "frequency_below_which_heat_is_carried_in_100_nm_grains_cm-1": {"50%": 74, "90%": 516}, "percent_of_heat_by_the_lowest_three_branches_in_100_nm_grains": 33, "lattice_thermal_diffusivity_mm2_per_s": 0.58, "isochoric_heat_capacity_MJ_per_m3_K": 2.56, "heat_carriers": {"median_free_path_nm": 3.1, "median_speed_km_per_s": 1.9, "median_lifetime_ps": 1.7, "percent_of_heat_capacity_that_carries_half_the_heat": 3.5}, "frequency_below_which_heat_is_carried_cm-1": {"50%": 67, "90%": 490}, "percent_of_heat_by_frequency_cm-1": {"0 to 100": 63, "100 to 200": 17, "200 to 300": 5, "300 to 400": 3, "400 to 500": 2, "500 to 600": 1, "600 to 700": 2, "700 to 800": 2, "over 800": 4}, "percent_of_heat_by_branch": {"1": 8, "2": 15, "3": 12, "4": 12, "5": 7, "6": 4, "7 to 72": 42}, "modes_that_carry_the_most_heat": [{"branch": 3, "at": "q = (1/9, 0, 0)", "equivalent_wavevectors": 2, "frequency_cm-1": 23, "speed_km_per_s": 2.9, "lifetime_ps": 22, "percent_of_heat": 2.9}, {"branch": 2, "at": "q = (0, 1/7, 0)", "equivalent_wavevectors": 2, "frequency_cm-1": 23, "speed_km_per_s": 2.6, "lifetime_ps": 19, "percent_of_heat": 2.4}, {"branch": 4, "at": "q = (1/9, 0, −1/5)", "equivalent_wavevectors": 2, "frequency_cm-1": 41, "speed_km_per_s": 4.8, "lifetime_ps": 5.5, "percent_of_heat": 2.0}, {"branch": 4, "at": "q = (1/9, 0, 0)", "equivalent_wavevectors": 2, "frequency_cm-1": 42, "speed_km_per_s": 4.8, "lifetime_ps": 4.8, "percent_of_heat": 1.9}, {"branch": 4, "at": "q = (1/9, 1/7, −1/5)", "equivalent_wavevectors": 4, "frequency_cm-1": 48, "speed_km_per_s": 4.2, "lifetime_ps": 2.9, "percent_of_heat": 1.5}, {"branch": 2, "at": "q = (1/9, 1/7, −1/5)", "equivalent_wavevectors": 4, "frequency_cm-1": 32, "speed_km_per_s": 2.7, "lifetime_ps": 6.4, "percent_of_heat": 1.3}, {"branch": 1, "at": "q = (0, 1/7, 1/5)", "equivalent_wavevectors": 4, "frequency_cm-1": 19, "speed_km_per_s": 2.6, "lifetime_ps": 6.5, "percent_of_heat": 1.3}, {"branch": 2, "at": "q = (0, 0, 1/5)", "equivalent_wavevectors": 2, "frequency_cm-1": 15, "speed_km_per_s": 2.2, "lifetime_ps": 20, "percent_of_heat": 1.3}], "heat_capacity_weighted_anharmonic_linewidth_percent_of_frequency": 5.3, "cubic_forces_at_classical_thermal_displacements_percent_of_harmonic": 14, "four_phonon_percent_of_heat_carrying_phonons_scattering": 14, "tunnelling_percent_of_conductivity": 31}, "structure": {"cell": {"a": 4.976, "b": 5.842, "c": 10.849, "beta": 113.82}, "sites": [["Li", "2e", 0, 0.2615, 0.25], ["Ho", "2f", 0.5, 0.6925, 0.25], ["W", "4g", 0.2658, 0.1813, 0.0176], ["O", "4g", 0.1483, 0.1085, 0.5955], ["O", "4g", 0.2268, 0.373, 0.1364], ["O", "4g", 0.2867, 0.3692, 0.8919], ["O", "4g", 0.3527, 0.0864, 0.3863]], "relaxed_in": "r²SCAN", "starting_structure": "a calculated one from the Materials Project"}, "ground_state": {"method": "r²SCAN", "program": "our DFT code", "energy_above_hull_meV_per_atom": 0, "magnetic_order_without_4f_moments": "none"}, "notes_on_the_results": {"notes": ["The direction of the lowest principal value lies along b.", "The conductivity would be 16% higher without four-phonon scattering, and 1% lower in the relaxation-time approximation.", "Our own correction for the longest sound waves, which phono3py's mesh samples poorly, gives 6% of the conductivity.", "The grains' walls are taken to scatter every phonon. The conductivity in grains includes 0.46 W/(m K) of tunnelling, which was calculated again with the walls' scattering added to the modes' widths. The values by axis within one grain include tunnelling.", "Tunnelling isn't calculated again for the mean values without four-phonon scattering and with one isotope of each element, but is held at 0.46 W/(m K).", "By the fitted force constants, the lowest optical mode at Γ is 17 cm⁻¹, with 48% of its kinetic energy on W, 34% on O (16% on O4 and 13% on O3) and 17% on Ho; and the lowest mode of the waves that double the cell, at q = (0, 1/2, 0), is 24 cm⁻¹, with 54% of its kinetic energy on W, 23% on Ho and 20% on O (11% on O4). Under 40 cm⁻¹ the fit can be off by tens of cm⁻¹, and can hide a weak instability. A mode can be low because its atoms are heavy, so these shares needn't show which atom is held most loosely.", "At 300 K its phonons are strongly damped. Heat then also shifts their frequencies, which is left out, and can change the value by a third or more.", "A separate calculation of its harmonic spectrum, by frozen waves, found no imaginary mode at its own wavevectors."]}, "run_times": {"this_property": ["Drawing of randomly displaced supercells: 2 s on 4 vCPUs (AMD EPYC).", "Our DFT code, r²SCAN single point, 74 runs: from 10 s (96 atoms, 3 k-points) to 29 s (120 atoms, 4 k-points) on 16 vCPUs (AMD EPYC), summing to 21 min.", "Our DFT code, r²SCAN DFPT permittivity and Born charges with their ground state (24 atoms, 36 k-points): 2.5 min on 16 vCPUs (AMD EPYC).", "phono3py and FourPhonon, phonon Boltzmann transport with three-phonon scattering and randomly sampled four-phonon processes, after a fit of force constants to given forces (24 atoms, 315 three-phonon q-points): 12 min on 16 vCPUs (AMD EPYC).", "Together these used 9.5 vCPU-hours."]}}